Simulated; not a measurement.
{"formula": "LaMg2TaN4", "space_group": "Pmn2_1", "property": "Seebeck coefficient against doping and temperature", "of": {"carriers": "holes"}, "method": {"name": "Boltzmann equation at a constant relaxation time, on HSE06's bands with spin–orbit coupling, as our own script fitted them to its levels and r²SCAN's", "program": "The DFT code and BoltzTraP2 26.3.1", "known_error": "In our only tests with gaps over 1 eV in r²SCAN, on three oxides and TiCoSb, whose gaps reach 2.2 eV, it fell short of all 14 measured coefficients, typically by a third."}, "notes": ["BoltzTraP2 interpolated the bands from 216 k-points that symmetry leaves distinct, and misses further points near the edges by about 1 meV.", "Each mass is that of one parabolic band with as many holes and the same conductivity or Seebeck coefficient.", "The values without an axis are for grains of all orientations side by side.", "While one sign of carrier conducts, the coefficient depends on how the relaxation time changes with energy, and not on its length. The second set of values has scattering in proportion to the density of states, which in doped crystals missed measurements by more, nearly always falling short, and sometimes had the wrong sign.", "Doping only moves the Fermi level in the static crystal's bands, which is crude at 10²¹ per cm³. Phonon drag and polarons are left out, and whether the crystal can be so doped or so heated isn't calculated.", "The remaining notes are on the crystal's structure and ground state.", "The gap in r²SCAN is typically 20 to 30% too narrow, by our tests."], "caution": "Some of these results are doubtful; see the notes after them.", "structure": {"cell": {"a": 7.399, "b": 5.925, "c": 5.478}, "sites": [["La", "2a", 0, 0.1785, 0], ["Mg", "4b", 0.2493, 0.3316, 0.4849], ["Ta", "2a", 0, 0.8061, 0.4801], ["N", "2a", 0, 0.1348, 0.5342], ["N", "2a", 0, 0.7853, 0.1264], ["N", "4b", 0.2159, 0.6612, 0.6066]], "relaxed_in": "r²SCAN", "starting_structure": "a calculated one from the Alexandria database"}, "values": {"net_doping_per_cm3": [1e+18, 1e+19, 1e+20, 1e+21], "seebeck_coefficient_microvolt_per_K": {"300 K": [636, 438, 244, 83], "600 K": [726, 528, 331, 152], "900 K": [780, 582, 384, 195]}, "seebeck_coefficient_with_scattering_by_density_of_states_microvolt_per_K": {"300 K": [582, 385, 196, 37], "600 K": [665, 467, 270, 87], "900 K": [716, 517, 320, 130]}, "seebeck_coefficient_by_axis_microvolt_per_K": {"a": {"300 K": [632, 434, 240, 76], "600 K": [716, 518, 321, 139], "900 K": [766, 568, 370, 180]}, "b": {"300 K": [650, 452, 259, 99], "600 K": [745, 547, 350, 167], "900 K": [794, 596, 398, 206]}, "c": {"300 K": [645, 448, 257, 119], "600 K": [794, 596, 401, 231], "900 K": [860, 662, 464, 272]}}, "conductivity_over_relaxation_time_1e18_per_ohm_m_s": {"300 K": [0.017, 0.17, 1.7, 14], "600 K": [0.014, 0.14, 1.4, 12], "900 K": [0.011, 0.11, 1.1, 10]}, "conductivity_over_relaxation_time_by_axis_1e18_per_ohm_m_s": {"a": {"300 K": [0.04, 0.4, 3.9, 32], "600 K": [0.032, 0.32, 3.1, 26], "900 K": [0.024, 0.24, 2.4, 21]}, "b": {"300 K": [0.0082, 0.083, 0.83, 8.5], "600 K": [0.008, 0.08, 0.8, 7.7], "900 K": [0.0069, 0.069, 0.69, 6.5]}, "c": {"300 K": [0.0022, 0.022, 0.22, 2.2], "600 K": [0.0025, 0.025, 0.25, 2.8], "900 K": [0.0029, 0.029, 0.29, 3.1]}}, "fermi_level_below_the_valence_band_top_eV": {"300 K": [-0.13, -0.07, 0.0, 0.11], "600 K": [-0.31, -0.19, -0.07, 0.08], "900 K": [-0.53, -0.35, -0.17, 0.03]}, "conductivity_mass_in_electron_masses": {"300 K": [1.7, 1.7, 1.7, 2.0], "600 K": [2.0, 2.0, 2.0, 2.3], "900 K": [2.5, 2.5, 2.5, 2.8]}, "seebeck_mass_in_electron_masses": {"300 K": [3.0, 3.0, 3.0, 2.9], "600 K": [3.0, 3.0, 3.0, 3.1], "900 K": [3.1, 3.1, 3.1, 3.1]}, "highest_power_factor_over_relaxation_time_1e10_W_per_m_K2_s": {"300 K": 12, "600 K": 28, "900 K": 38}, "doping_at_that_power_factor_per_cm3": {"300 K": 3e+20, "600 K": 1e+21, "900 K": 1e+21}, "seebeck_coefficient_at_that_power_factor_microvolt_per_K": {"300 K": 153, "600 K": 154, "900 K": 195}, "gap_of_these_bands_eV": 3.42}, "ground_state": {"method": "r²SCAN", "program": "dft", "energy_above_hull_meV_per_atom": 15, "magnetic_order": "none"}, "notes_on_the_results": {"notes": ["The bands are r²SCAN's, corrected by a fit to HSE06's own levels at 38 k-points. Near the edges the fit misses a point that is left out of it by about 4 meV, on average.", "The bands have a gap of 3.42 eV, against a gap of 2.76 eV in r²SCAN with spin–orbit coupling. HSE06 places f bands only roughly, so these results would be unreliable if the narrow f bands of La lay near a band edge, which this calculation doesn't tell.", "Within 0.3 eV of their top, the valence bands have maxima at the zone-boundary point k = (0, 0.5, 0) (one valley), at the zone-boundary point k = (0, 0.5, 0.5) (one valley, 0.11 eV lower), at the zone-boundary point k = (0, 0.5, 0) (one valley, 0.18 eV lower) and at the zone-boundary point k = (0, 0.5, 0) (one valley, 0.24 eV lower). Here k is in the reciprocal axes of the conventional cell. Valleys with a barrier of under 15 meV between them count as one.", "The highest power factor is sought among the dopings of 10¹⁷ to 10²¹ per cm³ that give the coefficient the carriers' own sign, and leave the Fermi level within 0.5 eV of the gap. At 900 K it is still rising at one of those limits."]}, "run_times": {"this_property": ["r²SCAN+SOC single point with band energies, 6 runs (16 atoms, 36 k-points): from 9 s (bands at 4 k-points) to 1.9 min (bands at 92 k-points) on 16 vCPUs, summing to 3.9 min.", "Gaussian-process model of a hybrid's correction to the bands, 3 runs: 2 to 3 s each on 4 vCPUs (AMD EPYC), summing to 8 s.", "HSE06+SOC single point with band energies, 3 runs (16 atoms, 3×3×3 k-mesh, light settings): from 1.8 min (bands at 9 k-points) to 2.6 min (bands at 12 k-points) on 16 vCPUs (AMD EPYC), summing to 6.3 min.", "BoltzTraP2, band interpolation and Boltzmann transport (16 atoms, 24 bands, 216 irreducible k-points): 8 s on 4 vCPUs (AMD EPYC).", "BoltzTraP2, band interpolation and search for valleys (16 atoms, 24 bands, 216 irreducible k-points): 4 s on 4 vCPUs (AMD EPYC).", "Together these used 2.7 vCPU-hours."]}}